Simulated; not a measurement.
{"formula": "Ba3Ga8Sn3", "space_group": "C2/m", "property": "orbital make-up of the electronic states", "method": {"name": "r²SCAN, with Löwdin's projections of the states", "program": "our DFT code", "known_error": "In our tests on 61 crystals, our DFT code and VASP agreed within 0.05 eV on a centre and 1 point on a share nine times in ten, but another choice of orbitals often changes a share by 10 to 60% of itself, and typically moves a centre by 0.1 eV, or by 0.3 for an early metal's d and 0.7 for a metal's p."}, "notes": ["Our DFT code projects the states on free atoms' orbitals, made orthogonal by Löwdin's method, and our own script averages over energy, so counts and shares are approximate.", "A shell's centre is the mean energy of the middle 80% of its filled states, over all its element's atoms, and its marks are the means around their 10% and 90% points. Its count includes its share of the bonds, so a formally empty shell has one too.", "Energies are from the Fermi level, and states are counted down to −17 eV. A shell may have gaps between its marks, so its centre is a mean and needn't be a level. Weight in a distant band can pull a mark far out, and the centre too.", "Densities of states are of both spins, and are converged to about 5%, except beside narrow peaks and in dips. Those at the Fermi level are averaged over about 0.1 eV, so beside a steep edge they take in its tail.", "The rest of the states lies in shells that aren't named, such as most elements' outer s, or in no orbital, as between the atoms. Most metals' empty p shells aren't projected on, so their neighbours' counts and shares take in part of that weight.", "The empty d shell of Ba is projected on for the shares, and not for the counts.", "The d shell of Ba is wide enough to take in part of the neighbours' states, so its weight at the Fermi level can be too high.", "These states are calculated without spin–orbit coupling, which would split Ba 5p and Sn 5p.", "The remaining notes are on the crystal's structure and ground state.", "r²SCAN puts grey tin, the reference for Sn, about 0.1 eV per atom too far below white tin, the metal (against the real difference in Mehl et al., arXiv:2010.07168). So a metal's formation energy can be about 0.1 eV too high for each Sn atom, as our fit to measured intermetallics also finds, with a wide scatter. That changes its energy above the hull only where elemental Sn is a competing phase."], "structure": {"cell": {"a": 17.761, "b": 4.746, "c": 10.488, "beta": 126.43}, "sites": [["Ba", "2a", 0, 0, 0], ["Ba", "4i", 0.3174, 0, 0.3165], ["Ga", "4i", 0.1488, 0, 0.8713], ["Ga", "4i", 0.1509, 0, 0.4161], ["Ga", "4i", 0.3287, 0, 0.6859], ["Ga", "4i", 0.4884, 0, 0.7034], ["Sn", "2c", 0, 0, 0.5], ["Sn", "4i", 0.3437, 0, 0.9773]], "relaxed_in": "r²SCAN", "starting_structure": "a calculated one from the Alexandria database"}, "values": {"filled_shells": {"Ba 5p": {"electrons_per_atom": 5.9, "centre_eV": -13.88, "lower_mark_eV": -14.1, "upper_mark_eV": -12.7}, "Ga 4s": {"electrons_per_atom": 1.3, "centre_eV": -5.91, "lower_mark_eV": -9.1, "upper_mark_eV": -1.7}, "Ga 4p": {"electrons_per_atom": 2.1, "centre_eV": -3.22, "lower_mark_eV": -8.9, "upper_mark_eV": -0.7}, "Sn 5s": {"electrons_per_atom": 1.4, "centre_eV": -7.26, "lower_mark_eV": -9.5, "upper_mark_eV": -2.9}, "Sn 5p": {"electrons_per_atom": 2.8, "centre_eV": -2.95, "lower_mark_eV": -7.3, "upper_mark_eV": -0.9}}, "states_at_the_fermi_level_per_eV_per_atom": 0.33, "mean_states_per_eV_per_atom_in_ranges_from_the_fermi_level": {"−1.5 to 0 eV": 0.4, "−0.3 to 0 eV": 0.31, "0 to 0.3 eV": 0.35, "0 to 1.5 eV": 0.46}, "shares_at_the_fermi_level_percent": {"Ga 4p": 46, "Ba 5d": 20, "Sn 5p": 14, "Ga 4s": 13, "Sn 5s": 4, "the rest": 4}, "states_at_the_fermi_level_per_eV_per_atom_of_its_element": {"Ba 5d": 0.32, "Ga 4s": 0.073, "Ga 4p": 0.27, "Sn 5s": 0.058, "Sn 5p": 0.21}}, "ground_state": {"method": "r²SCAN", "program": "our DFT code", "energy_above_hull_meV_per_atom": 121, "magnetic_order": "none"}, "notes_on_the_results": {"notes": ["Within 1.5 eV of the Fermi level the density of states, per eV and atom and averaged over about 0.1 eV, is highest (0.54) at +1.15 eV. Within 1.5 eV of the Fermi level it is lowest (0.31) at −0.20 eV."]}, "run_times": {"this_property": ["Our DFT code, r²SCAN single point with density of states, 2 runs (14 atoms, 8×8×8 k-mesh, 15×15×15 k-mesh for the density of states): 8.7 to 16 min each on 16 vCPUs.", "Of these, the runs added for the analysis of the shells (methods run: r²SCAN) used 2.3 vCPU-hours.", "Of these, the runs added for the analysis of the Fermi level (methods run: r²SCAN) used 4.2 vCPU-hours.", "A calculation may also rest on runs that weren't added for it."]}}